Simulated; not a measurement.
{"formula": "FeRhPd2Pt2", "space_group": "Pmc2_1", "property": "orbital make-up of the electronic states", "method": {"name": "r²SCAN, with Löwdin's projections of the states", "program": "our DFT code", "known_error": "In our tests on 61 crystals, our DFT code and VASP agreed within 0.05 eV on a centre and 1 point on a share nine times in ten, but another choice of orbitals often changes a share by 10 to 60% of itself, and typically moves a centre by 0.1 eV, or by 0.3 for an early metal's d and 0.7 for a metal's p."}, "notes": ["Our DFT code projects the states on free atoms' orbitals, made orthogonal by Löwdin's method, and our own script averages over energy, so counts and shares are approximate.", "A shell's centre is the mean energy of the middle 80% of its filled states, over all its element's atoms, and its marks are the means around their 10% and 90% points. Its count includes its share of the bonds, so a formally empty shell has one too.", "Energies are from the Fermi level, and states are counted down to −12 eV. A shell may have gaps between its marks, so its centre is a mean and needn't be a level. Weight in a distant band can pull a mark far out, and the centre too.", "Densities of states are of both spins, and are converged to about 5%, except beside narrow peaks and in dips. Those at the Fermi level are averaged over about 0.1 eV, so beside a steep edge they take in its tail.", "The rest of the states lies in shells that aren't named, such as most elements' outer s, or in no orbital, as between the atoms. Most metals' empty p shells aren't projected on, so their neighbours' counts and shares take in part of that weight.", "These states are calculated without spin–orbit coupling, which would split Pt 5d.", "The remaining notes are on the crystal's structure and ground state.", "r²SCAN puts the magnetic metals Cr, Fe and Co too low in energy beside many of their compounds, so one that has been made can seem unstable, most of all where that element is among its competing phases.", "r²SCAN can give a metal moments that are too large, or that the real one lacks, and can choose the wrong order."], "structure": {"cell": {"a": 3.842, "b": 8.26, "c": 5.475}, "sites": [["Fe", "2a", 0, 0.1643, 0], ["Rh", "2b", 0.5, -0.0001, 0.2489], ["Pd", "2a", 0, 0.495, 0.9997], ["Pd", "2b", 0.5, 0.3279, 0.7513], ["Pt", "2a", 0, 0.1571, 0.4994], ["Pt", "2b", 0.5, 0.3249, 0.245]], "relaxed_in": "r²SCAN", "starting_structure": "a calculated one from the Alexandria database"}, "values": {"filled_shells": {"Fe 3d": {"electrons_per_atom": 6.4, "centre_eV": -3.96, "lower_mark_eV": -5.8, "upper_mark_eV": -1.2}, "Rh 4d": {"electrons_per_atom": 8.3, "centre_eV": -2.72, "lower_mark_eV": -5.6, "upper_mark_eV": -0.6}, "Pd 4d": {"electrons_per_atom": 9.3, "centre_eV": -2.91, "lower_mark_eV": -5.3, "upper_mark_eV": -0.8}, "Pt 5d": {"electrons_per_atom": 9.0, "centre_eV": -3.48, "lower_mark_eV": -5.7, "upper_mark_eV": -0.9}}, "states_at_the_fermi_level_per_eV_per_atom": 0.8, "mean_states_per_eV_per_atom_in_ranges_from_the_fermi_level": {"−1.5 to 0 eV": 1.27, "−0.3 to 0 eV": 0.8, "0 to 0.3 eV": 0.75, "0 to 1.5 eV": 0.83}, "shares_at_the_fermi_level_percent": {"Pt 5d": 29, "Pd 4d": 27, "Rh 4d": 23, "Fe 3d": 9, "the rest": 12}, "states_at_the_fermi_level_per_eV_per_atom_of_its_element": {"Fe 3d": 0.44, "Rh 4d": 1.09, "Pd 4d": 0.64, "Pt 5d": 0.69}}, "ground_state": {"method": "r²SCAN", "program": "our DFT code", "energy_above_hull_meV_per_atom": 11, "magnetic_order": "ferromagnetic"}, "notes_on_the_results": {"notes": ["Within 1.5 eV of the Fermi level the density of states, per eV and atom and averaged over about 0.1 eV, is highest (1.64) at −1.05 eV. Within 1.5 eV of the Fermi level it is lowest (0.49) at the upper end of that range."]}, "run_times": {"this_property": ["Our DFT code, r²SCAN single point with density of states (12 atoms, 315 k-points, 1,632-point k-mesh for the density of states, spin-polarised): 3.0 min on 16 vCPUs (AMD EPYC)."]}}